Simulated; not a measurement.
{"formula": "BN2S2OF7", "space_group": "P2_1/m", "property": "spin–orbit splittings at the band edges", "method": {"name": "r²SCAN with spin–orbit coupling", "program": "dft", "known_error": "In our tests on 11 semiconductors with no atom heavier than tellurium, r²SCAN's split-off energies were typically 5% under the measured ones (in Carrier and Wei, arXiv:cond-mat/0403409), while its gaps are usually too narrow, and its spin splittings have had only one test against measurement (Sakano et al., arXiv:1205.3005)."}, "notes": ["The bands, and so the gap, were made self-consistent with spin–orbit coupling, with no atom moved.", "The crystal has an inversion, which with time reversal keeps every level twofold, so no band's spins are split.", "Coordinates of k are in the reciprocal axes of the conventional cell.", "The remaining notes are on the crystal's structure and ground state.", "In a crystal of molecules, the gap in r²SCAN+rVV10 was typically 35 to 45% narrower than by G₀W₀ in our tests."], "values": {"r²SCAN_gap_without_the_coupling_eV": 6.23, "r²SCAN_gap_with_the_coupling_eV": 6.23, "valence_top_at": "near k = (0, 0.33, 0)", "conduction_bottom_at": "Γ", "valence_spin_splitting_meV": 0, "valence_spin_splitting_coefficient_α_eV_Å": 0, "conduction_spin_splitting_meV": 0, "conduction_spin_splitting_coefficient_α_eV_Å": 0}, "structure": {"cell": {"a": 5.768, "b": 7.643, "c": 8.005, "beta": 109.66}, "sites": [["B", "2e", 0.1481, 0.25, 0.1735], ["N", "2e", 0.6415, 0.25, 0.6539], ["N", "2e", 0.9579, 0.25, 0.978], ["S", "2e", 0.711, 0.25, 0.8625], ["S", "2e", 0.8306, 0.25, 0.5602], ["O", "2e", 0.0863, 0.25, 0.6438], ["F", "2e", 0.3797, 0.25, 0.1603], ["F", "4f", 0.1083, 0.1003, 0.2593], ["F", "4f", 0.2498, 0.6015, 0.5729], ["F", "4f", 0.4598, 0.6019, 0.1192]], "relaxed_in": "r²SCAN+rVV10", "starting_structure": "a calculated one from the Materials Project"}, "ground_state": {"method": "r²SCAN+rVV10", "program": "dft", "energy_above_hull_meV_per_atom": 255, "magnetic_order": "none"}, "notes_on_the_results": {"notes": ["Without the coupling, neither edge is a threefold level that lies clear of the other bands, so no split-off energy is given."]}, "run_times": {"this_property": ["r²SCAN single point, 2 runs (26 atoms): 8 s (36 k-points) and 30 s (120 k-points) on 4 vCPUs.", "r²SCAN single point with band energies, 2 runs (26 atoms, 36 k-points): 16 s (bands at 14 k-points) and 60 s (bands at 75 k-points) on 4 vCPUs (Intel Xeon).", "r²SCAN+SOC single point with band energies (26 atoms, 36 k-points, with a search for the band edges over many further k-points): 9 s on 16 vCPUs (AMD EPYC).", "Together these used 10 vCPU-minutes."]}}